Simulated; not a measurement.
{"formula": "Sc6MnCo2", "space_group": "Immm", "property": "orbital make-up of the electronic states", "method": {"name": "r²SCAN, with Löwdin's projections of the states", "program": "our DFT code", "known_error": "In our tests on 61 crystals, our DFT code and VASP agreed within 0.05 eV on a centre and 1 point on a share nine times in ten, but another choice of orbitals often changes a share by 10 to 60% of itself, and typically moves a centre by 0.1 eV, or by 0.3 for an early metal's d and 0.7 for a metal's p."}, "notes": ["Our DFT code projects the states on free atoms' orbitals, made orthogonal by Löwdin's method, and our own script averages over energy, so counts and shares are approximate.", "A shell's centre is the mean energy of the middle 80% of its filled states, over all its element's atoms, and its marks are the means around their 10% and 90% points. Its count includes its share of the bonds, so a formally empty shell has one too.", "Energies are from the Fermi level, and states are counted down to −12 eV, or −17 for Sc 3d. A shell may have gaps between its marks, so its centre is a mean and needn't be a level. Weight in a distant band can pull a mark far out, and the centre too.", "Densities of states are of both spins, and are converged to about 5%, except beside narrow peaks and in dips. Those at the Fermi level are averaged over about 0.1 eV, so beside a steep edge they take in its tail.", "The rest of the states lies in shells that aren't named, such as most elements' outer s, or in no orbital, as between the atoms. Most metals' empty p shells aren't projected on, so their neighbours' counts and shares take in part of that weight.", "The d shell of Sc is wide enough to take in part of the neighbours' states, so its weight in the filled states and at the Fermi level can be too high.", "The remaining notes are on the crystal's structure and ground state.", "r²SCAN puts the magnetic metals Cr, Fe and Co too low in energy beside many of their compounds, so one that has been made can seem unstable, most of all where that element is among its competing phases.", "r²SCAN can give a metal moments that are too large, or that the real one lacks, and can choose the wrong order."], "structure": {"cell": {"a": 8.879, "b": 8.65, "c": 9.284}, "sites": [["Sc", "8l", 0, 0.3115, 0.3257], ["Sc", "8m", 0.1971, 0, 0.2436], ["Sc", "8n", 0.1832, 0.2822, 0], ["Mn", "2a", 0, 0, 0], ["Mn", "2c", 0.5, 0.5, 0], ["Co", "4e", 0.3162, 0, 0], ["Co", "4j", 0.5, 0, 0.3817]], "relaxed_in": "r²SCAN", "starting_structure": "a calculated one from the Alexandria database"}, "values": {"filled_shells": {"Sc 3d": {"electrons_per_atom": 1.9, "centre_eV": -1.38, "lower_mark_eV": -3.0, "upper_mark_eV": -0.2}, "Mn 3d": {"electrons_per_atom": 5.5, "centre_eV": -3.37, "lower_mark_eV": -3.8, "upper_mark_eV": -1.4}, "Co 3d": {"electrons_per_atom": 8.0, "centre_eV": -1.88, "lower_mark_eV": -2.8, "upper_mark_eV": -0.8}}, "states_at_the_fermi_level_per_eV_per_atom": 0.9, "mean_states_per_eV_per_atom_in_ranges_from_the_fermi_level": {"−1.5 to 0 eV": 1.03, "−0.3 to 0 eV": 0.92, "0 to 0.3 eV": 1.01, "0 to 1.5 eV": 1.27}, "shares_at_the_fermi_level_percent": {"Sc 3d": 61, "Co 3d": 14, "Mn 3d": 5, "the rest": 20}, "states_at_the_fermi_level_per_eV_per_atom_of_its_element": {"Sc 3d": 0.82, "Mn 3d": 0.41, "Co 3d": 0.55}}, "ground_state": {"method": "r²SCAN", "program": "our DFT code", "energy_above_hull_meV_per_atom": 46, "magnetic_order": "antiferromagnetic"}, "notes_on_the_results": {"notes": ["Within 1.5 eV of the Fermi level the density of states, per eV and atom and averaged over about 0.1 eV, is highest (1.70) at +1.30 eV. Within 1.5 eV of the Fermi level it is lowest (0.89) at +0.05 eV."]}, "run_times": {"this_property": ["Our DFT code, r²SCAN single point with density of states (36 atoms, 4×4×4 k-mesh, 448-point k-mesh for the density of states, spin-polarised): 14 min on 16 vCPUs (Intel Xeon)."]}}